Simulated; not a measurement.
{"formula": "RbFeCl3", "space_group": "C2/c", "property": "magnetic ordering temperature, exchange couplings and magnons", "method": {"name": "r²SCAN+U (U = 2.5 eV on Fe) fit to collinear orders' energies, with a classical Monte Carlo", "program": "The DFT code and UppASD 6.0.2", "known_error": "On oxides and fluorides with a U it was mostly too low, and came within a quarter of the measured ordering temperature for 7 of 9 in our first test but only 1 of 11 in a second, where it gave 0.1 to 2 times the measured one, and it was far too high for a ferromagnetic iodide."}, "notes": ["The couplings are from the energies of collinear orders, with the relaxed crystal held. 18 runs were made, in cells of up to 40 atoms. The k-meshes have 12 to 18 points.", "The Curie–Weiss temperature is much rougher than an ordering temperature, and can have the wrong sign where couplings compete.", "With the same couplings, quantum spins S would have mean-field and Curie–Weiss temperatures (S + 1)/S times as large as these classical ones.", "With a U the couplings and magnons may still be too strong. Classical spins order too low, which can hide that in the temperature.", "The remaining notes are on the crystal's structure and ground state.", "In our tests on five chlorides and bromides, the gap in r²SCAN with a U was up to 1.5 eV too narrow.", "r²SCAN+U can choose the wrong magnetic order, or give one to a crystal that really has none.", "With a U, an order of the d orbitals can distort a crystal far more than it really does."], "caution": "Some of these results are doubtful; see the notes after them.", "values": {"neel_temperature_K": null}, "structure": {"cell": {"a": 7.06, "b": 12.34, "c": 6.044, "beta": 92.22}, "sites": [["Rb", "4e", 0, 0.3307, 0.25], ["Fe", "4a", 0, 0, 0], ["Cl", "4e", 0, 0.838, 0.25], ["Cl", "8f", 0.2425, 0.0796, 0.2731]], "relaxed_in": "r²SCAN+U (U = 2.5 eV on Fe)", "starting_structure": "a calculated one from the Materials Cloud three-dimensional crystals database, as copied in the data set Massive Atomic Diversity"}, "ground_state": {"method": "r²SCAN+U", "program": "dft", "energy_above_hull_meV_per_atom": 0, "magnetic_order": "antiferromagnetic"}, "notes_on_the_results": {"notes": ["The fit is too poor for any of the figures below to be given as a value. Such a misfit comes from couplings of more than two spins, from orbitals that are filled differently in different orders, or from longer couplings than could be fitted.", "They are fitted to E = −Σ J e·e over pairs of unit vectors, so a positive J favours parallel spins. There are 7 couplings, out to 7.1 Å, which take in those of longer bonds. Of the couplings, 4 are too small to tell from none, and taken as none. The fit misses the energies by 0.22 meV per spin, where those energies span 1.3 meV per spin. The spins are Fe 4.0 μB, by the orders' net moments.", "The chief couplings in meV, each with the first atom's number of such neighbours and how their spins lie: Fe–Fe −0.47 (1 at 6.04 Å, opposed), −0.31 (1 at 7.06 Å, opposed), −0.38 (1 at 7.11 Å, opposed).", "All of one atom's couplings add up to: Fe +1.16 meV. In such a sum each counts as positive where it favours this order. In the model, parallel spins lie 1.2 meV per spin above this order, with the structure held.", "In the model this order is stable against every small turn, so no spiral, canting or other order lies lower.", "In a classical Monte Carlo (UppASD) it orders at 6.5 K, against 9.0 K in mean field. The Curie–Weiss temperature is −4.5 K.", "Magnons, by UppASD's linear spin-wave theory without anisotropy: their band is 1.2 meV wide, and a softer mode lies below the long waves, so no speed is given for them.", "The remaining notes are on the crystal's structure and ground state.", "The crystal's relaxation began in space group P6_3/mmc with 10 atoms in the primitive cell, and didn't keep that symmetry."]}, "run_times": {"this_property": ["r²SCAN+U single point, 18 runs (spin-polarised): from 10 s (20 atoms, 18 k-points) to 75 s (40 atoms, 12 k-points) on 16 vCPUs (AMD EPYC), summing to 14 min.", "UppASD, classical Heisenberg Monte Carlo temperature scan with the model's ground state and spin waves (4 spins and 6 couplings per cell, supercells of some thousands of spins): 20 s on 16 vCPUs (AMD EPYC).", "Together these used 3.7 vCPU-hours."]}}